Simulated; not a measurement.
{"material": "amorphous In₆₄Zn₃₁W₅ oxide", "family": "amorphous oxide semiconductors", "design": {"base": "In", "second": "W", "second_percent": 5, "third": "Zn", "third_percent": 31, "fourth": null, "fourth_percent": 0}, "nominal_atomic_percent": {"In": 26.45, "O": 58.68, "W": 2.07, "Zn": 12.81}, "method": "One cell of this glass, which learned potentials quenched from the melt and DFT then relaxed. One cell's values scatter about the glass's. Springs kept the hot anions from pairing. So fast a quench leaves more disorder than a real glass has, and the composition may really crystallise or unmix. VASP then calculated the cells in r²SCAN+rVV10 at one k-point, without spin. A cell counts as relaxed if no force is over 0.15 eV/Å. A learned potential proposes how the ions follow a strain or a field, and directions in which it slides are pinned. That can leave one cell's modulus a fifth too high. The moduli are Voigt's averages, an upper bound. Neighbours are counted within 1.32 times the cation's usual distance to its three nearest anions, and their means are over the cations. The mean bond length averages each kind of bond's median. The formation energy is from the elements' crystals and molecules, whose runs had their own cutoff and k-meshes, with no correction. The electrons' responses are plain r²SCAN's. ε∞ is from our DFT code, by perturbation theory on a 3×3×3 mesh, with the cells as VASP had relaxed them. The ions' part of κ is VASP's, with Born charges from a finite field at one k-point. The spectrum is VASP's, of independent electrons on a 3×3×3 mesh, with the empty bands raised by HSE06's shift. Tauc's line is fitted where α is 30,000 to 200,000 per cm, and no gap is given where it ends well below the cells' lowest transitions. The index is at 633 nm, from our DFT code's ε∞, with that spectrum's dispersion.", "check_against_measurements": {"summary": "Against measurements on dense films and bulk glasses of oxides and oxynitrides, this method's mean error, and its root-mean-square error in a change, were: density 1% low and 5% (45 cases); Young's modulus 18% low and 21% (29 cases); index 1% high and 3% (34 cases); dielectric constant κ 3% low and 37% (76 cases); Tauc gap 13% low and 23% (31 cases, and 1 with no value). Over amorphous materials of all sorts, they were 1% high and 2% for 50 bond lengths, and 1% high and 13% for 53 coordination numbers. No formation energy or thermal conductivity was compared. Those cases had ε∞ from VASP's finite field at one k-point, so the index and κ with our DFT code's ε∞ haven't been compared with measurements.", "properties": {"density": {"bar": "met", "least_change_taken_as_resolved": "12%"}, "Young's modulus": {"bar": "missed, with an error in a change of 21% (23% among films), against a bar of 11% and 64% for predicting no change", "least_change_taken_as_resolved": "26%"}, "refractive index": {"bar": "missed, with an error in a change of 4.1% among films, against a bar of 3.5% and 19% for predicting no change", "least_change_taken_as_resolved": "7%"}, "dielectric constant κ": {"bar": "missed, with an error in a change of 37% (45% among films), against a bar of 15% and 90% for predicting no change", "least_change_taken_as_resolved": "57%"}, "mean bond length": {"bar": "missed, with an error in a change of 2.7% among films, against a bar of 2% and 22% for predicting no change", "least_change_taken_as_resolved": "4%"}, "mean coordination number": {"bar": "missed, with an error in a change of 13% (15% among films), against a bar of 10% and 69% for predicting no change", "least_change_taken_as_resolved": "17%"}}}, "atoms_in_the_cell": {"In": 26, "O": 57, "W": 2, "Zn": 12}, "density_g_per_cm3": 6.736, "youngs_modulus_gpa": 114.681, "mean_coordination": 5.275, "mean_bond_length_angstrom": 2.115, "formation_energy_ev_per_atom": -1.776, "static_dielectric_constant": 15.62, "refractive_index": 2.178, "bulk_modulus_gpa": 109.988, "shear_modulus_gpa": 43.236, "electronic_dielectric_constant": 4.464, "hse06_gap_between_levels_at_gamma_ev": 2.233, "failures": [], "structure_from_the_learned_potential": {"cubic_cell_side_angstrom": 10.781, "positions_angstrom": {"In": [[10.435, 9.116, 10.725], [4.443, 5.635, 7.441], [3.568, 7.338, 4.094], [4.178, 9.841, 2.002], [9.274, 10.403, 3.342], [1.269, 1.269, 0.294], [8.966, 1.845, 1.192], [0.455, 4.361, 0.803], [5.894, 7.002, 1.835], [9.176, 8.552, 7.454], [5.919, 1.984, 3.006], [7.955, 5.34, 7.127], [5.822, 4.141, 10.474], [3.45, 4.034, 2.162], [8.437, 5.109, 2.4], [0.229, 5.57, 5.156], [1.316, 10.288, 3.07], [0.418, 6.383, 8.745], [8.839, 3.895, 9.682], [8.135, 0.8, 8.92], [5.686, 4.993, 4.409], [3.485, 0.302, 5.331], [2.452, 3.263, 8.38], [5.751, 2.468, 7.095], [4.765, 1.266, 10.24], [0.389, 0.648, 6.065]], "O": [[5.494, 10.541, 0.601], [7.402, 8.074, 0.837], [1.704, 5.974, 1.526], [2.441, 10.642, 1.371], [1.52, 7.086, 4.373], [2.014, 10.112, 6.723], [9.533, 7.762, 9.355], [1.539, 4.86, 9.736], [9.456, 5.424, 0.386], [0.007, 9.708, 4.712], [6.806, 1.658, 5.45], [9.772, 6.403, 3.573], [0.847, 2.252, 7.332], [1.306, 7.609, 10.282], [3.412, 6.652, 9.023], [9.56, 1.373, 4.779], [2.644, 4.677, 6.876], [5.239, 8.466, 3.156], [1.342, 4.039, 4.328], [1.79, 2.926, 1.608], [7.473, 2.569, 10.599], [4.112, 9.781, 8.958], [10.603, 8.906, 2.022], [3.9, 5.088, 0.313], [9.788, 3.486, 2.366], [7.93, 9.454, 4.658], [9.38, 10.616, 7.253], [0.739, 10.52, 9.722], [7.654, 0.636, 2.371], [4.935, 2.655, 1.129], [4.652, 6.484, 5.566], [5.219, 9.845, 6.241], [7.09, 6.356, 3.552], [3.871, 7.815, 0.814], [6.154, 4.476, 6.454], [4.354, 3.314, 3.948], [9.847, 4.935, 8.158], [8.078, 7.236, 6.38], [8.349, 2.607, 7.903], [3.756, 2.003, 6.521], [9.262, 4.364, 5.665], [4.887, 0.336, 3.661], [0.206, 7.279, 6.837], [4.363, 5.824, 2.862], [2.912, 9.358, 4.074], [5.5, 7.594, 7.918], [5.982, 0.904, 8.534], [1.74, 1.194, 4.415], [10.657, 0.866, 2.144], [7.143, 3.625, 3.419], [7.259, 5.336, 9.144], [4.728, 3.672, 8.718], [2.812, 1.554, 9.57], [8.842, 10.709, 10.675], [6.806, 5.352, 1.003], [7.291, 9.492, 8.452], [10.405, 2.61, 10.507]], "W": [[5.533, 9.333, 7.959], [2.86, 6.597, 10.724]], "Zn": [[6.076, 9.707, 4.376], [8.343, 2.892, 4.742], [7.281, 9.962, 0.82], [2.268, 10.467, 8.616], [8.124, 0.372, 5.864], [8.049, 6.728, 10.387], [10.077, 3.239, 7.1], [8.327, 7.48, 4.484], [1.26, 8.538, 5.714], [2.836, 3.362, 5.346], [0.512, 7.157, 2.596], [0.564, 2.546, 3.348]]}}, "structure_relaxed_by_dft": {"cubic_cell_side_angstrom": 10.757, "positions_angstrom": {"In": [[10.403, 9.095, 10.702], [4.446, 5.637, 7.427], [3.561, 7.309, 4.082], [4.172, 9.798, 2.016], [9.255, 10.379, 3.348], [1.254, 1.269, 0.288], [8.933, 1.839, 1.193], [0.448, 4.353, 0.801], [5.871, 6.973, 1.824], [9.145, 8.55, 7.417], [5.9, 1.966, 3.006], [7.943, 5.322, 7.098], [5.791, 4.113, 10.451], [3.433, 4.009, 2.163], [8.418, 5.106, 2.381], [0.244, 5.55, 5.148], [1.318, 10.267, 3.052], [0.41, 6.382, 8.727], [8.8, 3.9, 9.663], [8.121, 0.8, 8.911], [5.684, 4.97, 4.398], [3.49, 0.302, 5.319], [2.451, 3.276, 8.356], [5.746, 2.463, 7.081], [4.725, 1.216, 10.223], [0.395, 0.647, 6.049]], "O": [[5.491, 10.51, 0.626], [7.394, 8.042, 0.844], [1.702, 5.951, 1.532], [2.457, 10.642, 1.361], [1.522, 7.062, 4.367], [2.024, 10.087, 6.699], [9.504, 7.75, 9.321], [1.541, 4.869, 9.726], [9.432, 5.422, 0.382], [0.015, 9.688, 4.703], [6.794, 1.67, 5.425], [9.757, 6.376, 3.565], [0.86, 2.256, 7.302], [1.288, 7.599, 10.282], [3.389, 6.65, 8.991], [9.557, 1.379, 4.759], [2.625, 4.698, 6.854], [5.244, 8.428, 3.16], [1.35, 4.03, 4.299], [1.78, 2.916, 1.594], [7.444, 2.552, 10.568], [4.096, 9.802, 8.964], [10.571, 8.893, 2.023], [3.89, 5.071, 0.31], [9.762, 3.477, 2.357], [7.931, 9.432, 4.675], [9.383, 10.616, 7.245], [0.73, 10.494, 9.699], [7.637, 0.628, 2.385], [4.913, 2.632, 1.121], [4.651, 6.474, 5.556], [5.201, 9.827, 6.239], [7.077, 6.332, 3.54], [3.865, 7.792, 0.827], [6.145, 4.461, 6.433], [4.35, 3.289, 3.947], [9.832, 4.919, 8.142], [8.045, 7.219, 6.368], [8.314, 2.609, 7.883], [3.751, 1.996, 6.525], [9.254, 4.353, 5.641], [4.885, 0.318, 3.665], [0.197, 7.265, 6.823], [4.353, 5.791, 2.859], [2.909, 9.327, 4.039], [5.483, 7.595, 7.925], [5.965, 0.889, 8.515], [1.751, 1.187, 4.401], [10.634, 0.864, 2.131], [7.126, 3.61, 3.381], [7.22, 5.328, 9.107], [4.705, 3.682, 8.683], [2.789, 1.567, 9.546], [8.826, 10.691, 10.668], [6.784, 5.327, 0.99], [7.297, 9.482, 8.432], [10.365, 2.611, 10.473]], "W": [[5.523, 9.341, 7.964], [2.842, 6.575, 10.698]], "Zn": [[6.075, 9.661, 4.387], [8.345, 2.894, 4.694], [7.274, 9.927, 0.842], [2.255, 10.475, 8.582], [8.109, 0.397, 5.866], [8.016, 6.725, 10.333], [10.047, 3.218, 7.089], [8.317, 7.454, 4.471], [1.268, 8.512, 5.705], [2.83, 3.35, 5.337], [0.513, 7.149, 2.59], [0.55, 2.531, 3.347]]}}, "run_times": ["r²SCAN response to a field in our DFT code, 4 runs (97 to 99 atoms): 28 to 36 s each on one H100."]}